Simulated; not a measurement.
{"formula": "RaLaCo2O5", "space_group": "C2/m", "property": "refractive index and optical absorption", "method": {"name": "r²SCAN+U by independent particles, moved to HSE06's gap, without excitons, local fields, phonons or spin–orbit coupling", "program": "dft", "known_error": "We have no test on magnets, and in our tests on 54 other crystals with direct gaps over 1.2 eV, it missed the refractive index measured below the gap by 3% on average."}, "notes": ["In a magnet one shift for all transitions is crude, and those within an ion's own shell, which colour many such crystals, are missing. r²SCAN+U misplaces the f levels of La, so the transitions from or to them are unreliable.", "The onsets share the error of HSE06's gap. In our tests on 44 magnetic insulators of 3d metals, HSE06 missed the measured gap, mostly an edge of absorption, by 0.7 eV on average, and was usually too wide.", "Coordinates of k are in the reciprocal axes of the conventional cell.", "The remaining notes are on the crystal's structure and ground state.", "One compound that might be among its lowest competing phases, Ra₈Co₇O₂₁ (structure by analogy, space group Fdd2, with 72 atoms in its primitive cell), went uncalculated, so the energy above the hull may be too low.", "Nearly all the compounds of Ra from which the hull is built are copies of like elements' compounds, so a missing competing phase is likelier than usual.", "In our tests on oxides, the gap in r²SCAN with a U missed measured ones by 0.5 eV on average, and was about as often too wide as too narrow.", "r²SCAN+U can choose the wrong magnetic order, or give one to a crystal that really has none.", "With a U, an order of the d orbitals can distort a crystal far more than it really does."], "caution": "The crystal's structure or ground state is in some doubt; see the notes after the results.", "values": {"refractive_index_at_long_wavelengths": 2.22, "electronic_permittivity": 4.91, "refractive_index_at_589_nm": 2.36, "refractive_index_at_589_nm_by_polarisation": {"along c": 2.26, "along b": 2.32, "along a": 2.5}, "birefringence_at_long_wavelengths": 0.156, "birefringence_at_589_nm": 0.237, "abbe_number": null, "onset_of_direct_absorption_at_1_per_μm_eV": 2.76, "onset_above_band_gap_eV": 0.52, "onset_of_direct_absorption_at_10_per_μm_eV": 2.97, "direct_absorption_at_589_nm_per_μm": 0, "efficiency_of_an_ideal_solar_cell_0.5_μm_thick_by_direct_absorption_percent": 6.0}, "structure": {"cell": {"a": 7.98, "b": 8.158, "c": 7.768, "beta": 90.18}, "sites": [["Ra", "4g", 0, 0.2439, 0], ["La", "4h", 0, 0.2457, 0.5], ["Co", "4i", 0.2541, 0, 0.7472], ["Co", "4i", 0.2638, 0, 0.25], ["O", "4i", 0.0293, 0, 0.6924], ["O", "4i", 0.2526, 0, 0.995], ["O", "4i", 0.4799, 0, 0.6912], ["O", "8j", 0.2475, 0.2366, 0.302]], "relaxed_in": "r²SCAN+U (U = 2.3 eV on Co)", "starting_structure": "a calculated one, made by putting other elements into a structure from the Materials Project or the Crystallography Open Database, with its cell estimated from like compounds, by learned potentials and a fit to DFT's volumes"}, "ground_state": {"method": "r²SCAN+U", "program": "dft", "energy_above_hull_meV_per_atom": 0, "magnetic_order": "ferrimagnetic"}, "notes_on_the_results": {"notes": ["Every transition is moved up by 1.15 eV, which makes the least direct gap 2.76 eV, as in HSE06. The band gap in HSE06 is 2.24 eV, and without a phonon or the flip of a spin nothing is absorbed between the two.", "The transition across r²SCAN+U's least direct gap, at a point near k = (0, 0.56, 0), is weak: its Kane energy 2|p|²/m is 0.40 eV, as a mean over polarisations. No transition at that point up to 3.0 eV higher has a mean Kane energy of 1 eV.", "Some polarisation reaches 1 per μm at 2.76 eV, and at 2.87 eV all of them do, a spread of 0.12 eV. The first polarisation lies along a and the last nearly perpendicular to the ab plane, 87° apart.", "Up to 10 eV, the mean ε₂, smoothed by 0.1 eV, has peaks of 3.5 at 4.2 eV and 2.8 at 5.4 eV.", "The mean index rises by 0.1793 from 656 to 486 nm, for an Abbe number of 7.6, which doesn't count, since with the flip of a spin the crystal could absorb some of that light across its band gap.", "Sunlight (AM1.5G) offers 9.9 mA/cm² above the band gap of 2.24 eV, of which a film 500 nm thick on a mirror, with no reflection at its front, absorbs 3.4 by direct transitions. With only the radiative loss of a perfect absorber with that gap, a film's efficiency would be 6.0%.", "The remaining notes are on the crystal's structure and ground state.", "The crystal's relaxation began in space group Pmmm with 9 atoms in the primitive cell, and didn't keep that symmetry.", "Against the structure on which the magnetic orders were first compared, the lowest one's relaxation strains the crystal by up to 2.6% and shifts atoms by up to 0.23 Å."]}, "run_times": {"this_property": ["HSE06 single point with band energies (18 atoms, 36 k-points, bands at 10 k-points, spin-polarised): 2.3 min on 32 vCPUs (Intel Xeon).", "r²SCAN+U single point with independent-particle optics, 2 runs (18 atoms, 192 k-points, spin-polarised): 5.6 min (1 k-point for the optics, 80 empty bands) and 91 min (109 empty bands, k·p interpolation between the k-points) on 16 vCPUs (Intel Xeon).", "Together these used 27 vCPU-hours."]}}